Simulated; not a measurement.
{"formula": "BaSrCu4", "space_group": "Immm", "property": "Bader charges", "method": {"name": "r²SCAN, with Bader's analysis of the density", "program": "our DFT code", "known_error": "In our tests on over 100 crystals, our DFT code's and VASP's mean charges of an element differed by 0.01 e in the median, and by about 0.3 e at most, in perchlorates, where our DFT code's match a calculation with all the electrons."}, "notes": ["A Bader charge is not an oxidation state: in a salt it's usually smaller, and in an alloy it also counts how the atoms share the space.", "Our own script averages the atoms' charges, and gives any maximum of the density on a bond between two like atoms of a non-metal or metalloid to those atoms.", "Electrons between the atoms, as in an electride, count as an atom's unless the density has a maximum there."], "values": {"mean_charges_e": {"Ba": 1.16, "Sr": 1.35, "Cu": -0.63}, "mean_basin_volumes_Å3": {"Ba": 27.1, "Sr": 20.5, "Cu": 23.0}}, "structure": {"cell": {"a": 4.285, "b": 7.434, "c": 8.764}, "sites": [["Ba", "2a", 0, 0, 0], ["Sr", "2c", 0.5, 0.5, 0], ["Cu", "8l", 0, 0.3335, 0.2462]], "relaxed_in": "r²SCAN", "starting_structure": "a calculated one from the Alexandria database"}, "ground_state": {"method": "r²SCAN", "program": "our DFT code", "energy_above_hull_meV_per_atom": 47, "magnetic_order": "none"}, "run_times": {"this_property": ["Our DFT code, r²SCAN single point with Bader charges (6 atoms, 720 k-points): 28 s on 4 vCPUs (AMD EPYC)."]}}